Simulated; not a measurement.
{"formula": "CuSiF6·4H2O", "space_group": "P2_1/c", "property": "relaxed structure and formation energy", "method": {"name": "r²SCAN+rVV10", "program": "dft", "known_error": "On molecular and organic crystals with hydrogen in our tests, none with a Hubbard U, it put 14 formation energies 0.1 eV per atom below their measured enthalpies, and made volumes 5% too small, on average. Its competing phases and elements may have used any of our builds. Put on one zero, their energies agreed within 0.13 meV per atom in nine of ten, but about one magnetic run in fifty ended in another state."}, "notes": ["The hull is built from a list of measured and predicted phases of these elements, in the same method. Most of those were relaxed by a learned potential and then loosely by DFT, which in a few left the potential's cell as it was.", "In our tests the cohesive energies of 22 transition metals missed by 0.4 eV per atom on average, and a compound carries its elements' errors in proportion.", "The formation energy leaves out zero-point energy, which matters with so much hydrogen.", "A label such as H1 counts that element's sites, in the structure's order.", "Our list of phases has no other structure of this formula, so none was compared.", "Without a U, the gap in r²SCAN+rVV10 of a compound with moments on an open d shell can be several times too narrow.", "r²SCAN+rVV10 can choose the wrong magnetic order, or give one to a crystal that really has none."], "caution": "Some of these results are doubtful; see the notes after them.", "values": {"formation_energy_eV_per_atom": -1.821, "energy_above_hull_meV_per_atom": 0, "cohesive_energy_eV_per_atom": 4.04, "band_gap_eV": 1.79, "gap_is_direct": true, "least_direct_gap_eV": 1.79, "density_g_per_cm3": 2.69, "volume_Å3_per_atom": 8.57, "magnetic_order": "ferromagnetic", "kind_of_order_is_decided_in_this_method": false, "net_moment_μB_per_formula_unit": 1.0, "dimensions_of_bonding": 1, "is_polar": false, "nearest_neighbours_Å": {"H–O": 0.97, "H–F": 1.6, "Si–F": 1.69, "Cu–O": 1.96}, "neighbours": {"Cu": "4 O (2 at 1.96 and 2 at 1.97 Å) and 2 F at 2.25 Å [CuO₄F₂ octahedron, uneven bonds, angles 78 to 102°]", "H1": "1 O at 0.98 Å, facing 1 O at 1.81 Å (O–H···O 163°)", "H2": "1 O at 0.97 Å, facing 1 F at 2.20 Å (O–H···F 172°)", "H3": "1 O at 0.99 Å, facing 1 F at 1.60 Å (O–H···F 162°)", "H4": "1 O at 0.98 Å, facing 1 F at 1.78 Å (O–H···F 153°)", "Si": "6 F (4 at 1.69 and 2 at 1.70 Å) [SiF₆ octahedron]", "O1 and O2": "2 H at 0.97 to 0.99 Å (107 to 110° apart) and 1 Cu at 1.96 to 1.97 Å", "F1": "1 H at 1.60 Å (bonded to another atom) and 1 Si at 1.69 Å", "F2": "1 Si at 1.69 Å and 1 Cu at 2.25 Å (Si–F–Cu 129°)", "F3": "1 Si at 1.70 Å"}, "shortest_distances_of_other_pairs_Å": {"Cu–Si": 3.57}, "lowest_mixture_of_other_formulas": [{"formula": "CuSiF6·6H2O", "space_group": "P-1", "share_of_atoms": 0.867, "formation_energy_eV_per_atom": -1.657, "structure_is_from": "the Materials Project"}, {"formula": "CuSiF6", "space_group": "P-1", "share_of_atoms": 0.133, "formation_energy_eV_per_atom": -2.837, "structure_is_by_analogy": true}], "energy_above_that_mixture_meV_per_atom": -6}, "measured": ["Measured: density 2.56 g/cm³ (monoclinic, 298 K).", "Measured: density 2.535 g/cm³ (monoclinic).", "Measured: density 2.56 g/cm³.", "Measured: volume 8.87 Å³/atom (296 K, diffraction)."], "structure": {"cell": {"a": 6.226, "b": 9.243, "c": 6.38, "beta": 110.99}, "sites": [["Cu", "2a", 0, 0, 0], ["H", "4e", 0.0236, 0.216, 0.2668], ["H", "4e", 0.2073, 0.7231, 0.4416], ["H", "4e", 0.2534, 0.097, 0.7962], ["H", "4e", 0.3329, 0.1587, 0.0486], ["Si", "2d", 0.5, 0, 0.5], ["O", "4e", 0.0944, 0.657, 0.3433], ["O", "4e", 0.2, 0.1337, 0.915], ["F", "4e", 0.2744, 0.0689, 0.5563], ["F", "4e", 0.3157, 0.5857, 0.7734], ["F", "4e", 0.4993, 0.1481, 0.3413]], "relaxed_in": "r²SCAN+rVV10", "before_relaxation": {"source": "a calculated one from the Materials Project", "space_group": "P2_1/c", "cell": {"a": 6.823, "b": 9.49, "c": 6.194, "beta": 110.97}, "sites": [["Cu", "2a", 0, 0, 0], ["H", "4e", 0.027, 0.2159, 0.2752], ["H", "4e", 0.2045, 0.7007, 0.4073], ["H", "4e", 0.2346, 0.0986, 0.7939], ["H", "4e", 0.3022, 0.1549, 0.0577], ["Si", "2d", 0.5, 0, 0.5], ["O", "4e", 0.0802, 0.6464, 0.3162], ["O", "4e", 0.1786, 0.1374, 0.9119], ["F", "4e", 0.3044, 0.0667, 0.5838], ["F", "4e", 0.315, 0.5913, 0.7829], ["F", "4e", 0.4733, 0.1426, 0.3189]]}}, "notes_on_the_results": {"notes": ["DFT reaches this structure both by itself and after a learned potential has taken the relaxation's first steps. No distortion of lower symmetry was looked for, except any that an order of spins or orbitals brings, so the crystal may be unstable against one.", "The lowest orders that were compared lie within 1 meV per magnetic atom of each other, so in this method the crystal would order only below about 10 K, if at all, unless other pairs of spins couple more strongly.", "Through its 4 O and 2 F, Cu shares corners with 2 Si. Through its 6 F, Si shares corners with 2 Cu.", "The strongest bonds, judged by their lengths, form chains, and the shortest contact between those is H–F at 1.60 Å. Between atoms other than H it is O–F at 2.56 Å.", "The formation energy is relative to fcc Cu, H₂ molecules, diamond Si, O₂ molecules and F₂ molecules.", "The relaxed crystal is itself among the listed phases, one from the Materials Project, and the Materials Project or the COD lists a sample in its space group.", "The magnetic order is undecided, since the lowest states are too close to rank with confidence.", "The band gap is direct, at the zone-boundary point k = (0.5, 0, 0). Both edges of the gap belong to the minority spin. The conduction bands are as low at the zone-boundary point k = (0.5, 0.5, −0.5), to within 0.01 eV. Here k is in the reciprocal axes of the conventional cell."]}, "run_times": {"relaxation_and_ground_state": ["The learned potential PET-MAD, first guess at the structure, which DFT may not use (40 atoms): 22 s on 4 vCPUs (AMD EPYC).", "r²SCAN+rVV10 single point, 18 runs (spin-polarised): from 7 s (40 atoms, 24 k-points, light settings) to 41 s (80 atoms, 12 k-points, light settings) on 16 vCPUs, summing to 5.6 min.", "r²SCAN+rVV10 single point (40 atoms, 24 k-points, light settings): 10 s on 4 vCPUs (AMD EPYC).", "r²SCAN+rVV10 relaxation, 8 runs (spin-polarised): from 12 s (40 atoms, 24 k-points, 2 steps) to 55 s (80 atoms, 16 k-points, 11 steps) on 16 vCPUs (AMD EPYC), summing to 4.8 min.", "r²SCAN+rVV10 single point with band energies, 2 runs (40 atoms, 120 k-points, spin-polarised): 34 s (bands at 30 k-points) and 60 s (bands at 76 k-points) on 16 vCPUs (AMD EPYC).", "Together these used 3.2 vCPU-hours."]}}